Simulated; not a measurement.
{"formula": "MnRhZn6", "space_group": "P-6m2", "property": "magnetocrystalline anisotropy and orbital moments", "method": {"name": "r²SCAN with spin–orbit coupling, in the projected form, by second variation, summed by tetrahedra", "program": "dft", "known_error": "On 20 ferromagnetic metals in our tests, given their measured structures and orders, it had the measured easy direction for 16 and the anisotropy constant within a factor of two for 10, but another order can reverse its sign. r²SCAN has no unique form for spins that can tilt. On 60 random magnets with small cells, in the DFT code but with smearing, older PAW data and coarser k-meshes, the spin–orbit part in its multicollinear form, which we trust less, differed from the projected form's by a median of 21%, and had the other sign for 6. In the projected form, second variation came within 10% of self-consistent runs for 56 of the 58 of those that had both."}, "notes": ["The anisotropy is for 0 K, and includes the dipolar energy. We haven't tested the orbital moments against measurements.", "An element's sites are numbered as they come in the structure.", "The remaining notes are on the crystal's structure and ground state.", "r²SCAN can give a metal moments that are too large, or that the real one lacks, and can choose the wrong order."], "caution": "Some of these results are doubtful; see the notes after them.", "structure": {"cell": {"a": 5.395, "c": 4.331}, "sites": [["Mn", "1a", 0, 0, 0], ["Rh", "1d", "1/3", "2/3", 0.5], ["Zn", "3j", 0.5004, 0.4996, 0], ["Zn", "3k", 0.8345, 0.1655, 0.5]], "relaxed_in": "r²SCAN", "starting_structure": "a calculated one from the Alexandria database"}, "values": {"anisotropy_constant_MJ_per_m3": -0.076, "anisotropy_energy_meV_per_magnetic_atom": -0.051, "easy_plane_at_right_angles_to": "c", "direction_is_clear_of_the_k_point_error": false, "spin_magnetisation_T": 0.38, "orbital_moments_μB": {"spins along c": {"Mn": 0.013, "Rh": -0.004}, "spins along a": {"Mn": 0.003, "Rh": 0.005}}}, "ground_state": {"method": "r²SCAN", "program": "dft", "energy_above_hull_meV_per_atom": 27, "magnetic_order": "ferromagnetic"}, "notes_on_the_results": {"notes": ["Spin–orbit coupling is added to the collinear state by second variation. In r²SCAN the spin moments within atomic spheres are Mn 3.67, Rh 0.07, Zn1 −0.04 μB.", "The spins come out lying in the plane at right angles to c. Along c they cost 0.051 meV per magnetic atom more, so K = −0.076 MJ/m³, to within about 0.039 from the k-points and how they are summed. K is too near its error, so which direction is easier isn't settled.", "In meV per magnetic atom, the energy along a less that along c is made of −0.110 from spin–orbit coupling in second variation with smearing, +0.042 from removing the smearing and +0.016 from the dipolar fields between the atoms (without a sample's shape). Half the change in each element's spin–orbit energy is Mn +0.167, Rh −0.211, Zn −0.061. That splits what two elements cause together equally between them, and would add up to the first part if second order were exact.", "Orbital moments are means over a site's atoms, projected on orthogonalised (Löwdin) atomic orbitals, in second variation, and positive where parallel to the atom's spin.", "The anisotropy field 2|K|/M would be 0.50 T, but no field, magnetic hardness or energy product is given as a value, since K's sign isn't settled.", "The elements' parts nearly cancel, so second variation may be far off a self-consistent result.", "The dipolar part is summed over the spin density of the run without spin–orbit coupling. It leaves out each atom's field on itself, taking an atom to be all the points that lie nearest to it. With touching spheres as the atoms, it would be +0.018 meV per magnetic atom, in place of +0.016.", "In its projected form, r²SCAN sees the spin density only along the direction that is being tested, so a tilt of the spins away from that direction has no exchange field.", "The finest k-mesh has 11,907 points. The directions' energies are summed on it by tetrahedra, which have no smearing but converge more slowly with the k-mesh. The density, the spin and orbital moments and the elements' shares have a Gaussian smearing of 0.1 eV. The PAW data and the cutoff, of 528 eV, are the defaults of the DFT code."]}, "run_times": {"this_property": ["r²SCAN single point (8 atoms, 441 k-points, spin-polarised): 21 s on 4 vCPUs (Intel Xeon).", "NumPy and SciPy, dipolar sum over the spin density: 4 s on 4 vCPUs (Intel Xeon).", "r²SCAN single point with force-theorem magnetic anisotropy, continued from the converged state, 2 runs (8 atoms, 441 k-points, spin-polarised): 2.7 min (3,528-point k-mesh for the non-self-consistent bands) and 5.9 min (11,907-point k-mesh for the non-self-consistent bands) on 4 vCPUs (Intel Xeon).", "Together these used 36 vCPU-minutes."]}}